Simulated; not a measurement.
{"formula": "HBO2", "space_group": "P2_1/c", "property": "refractive index and optical absorption", "method": {"name": "r²SCAN+rVV10 by independent particles, moved to HSE06's gap, without excitons, local fields, phonons or spin–orbit coupling", "program": "dft", "known_error": "In our tests on 54 crystals with direct gaps over 1.2 eV, it missed the refractive index measured below the gap by 3% on average, while Abbe numbers were about a quarter too high, and absorption near the edge was often only half the measured."}, "notes": ["Local fields would lower the index and the absorption most for light polarised perpendicular to its chains.", "The onsets share the error of HSE06's gap. In our tests on 19 crystals other than halides to which it gave over 6 eV, HSE06 missed the measured gap, mostly an edge of absorption, by 0.65 eV on average, and was usually too narrow.", "The remaining notes are on the crystal's structure and ground state.", "The gap in r²SCAN+rVV10 is typically 20 to 30% too narrow, by our tests."], "structure": {"cell": {"a": 6.716, "b": 8.848, "c": 6.809, "beta": 94.88}, "sites": [["H", "4e", 0.0672, 0.1327, 0.455], ["H", "4e", 0.1248, 0.1322, 0.0036], ["H", "4e", 0.3147, 0.0428, 0.9177], ["B", "4e", 0.1705, 0.6633, 0.9035], ["B", "4e", 0.3293, 0.0434, 0.2335], ["B", "4e", 0.4793, 0.7099, 0.7642], ["O", "4e", 0.0152, 0.7169, 1.0007], ["O", "4e", 0.183, 0.5132, 0.8604], ["O", "4e", 0.219, 0.0449, 0.0225], ["O", "4e", 0.3165, 0.7378, 0.3552], ["O", "4e", 0.3771, 0.1956, 0.2887], ["O", "4e", 0.497, 0.5587, 0.722]], "relaxed_in": "r²SCAN+rVV10", "starting_structure": "a measured one from the Crystallography Open Database"}, "values": {"refractive_index_at_long_wavelengths": 1.55, "electronic_permittivity": 2.39, "refractive_index_at_589_nm": 1.56, "refractive_index_at_589_nm_by_polarisation": {"at 36° from c": 1.47, "along b": 1.58, "at 31° from a": 1.61}, "birefringence_at_long_wavelengths": 0.132, "birefringence_at_589_nm": 0.136, "abbe_number": 93, "onset_of_direct_absorption_at_1_per_μm_eV": 8.94, "onset_above_band_gap_eV": 0.41, "onset_of_direct_absorption_at_10_per_μm_eV": 9.31, "direct_absorption_at_589_nm_per_μm": 0, "efficiency_of_an_ideal_solar_cell_0.5_μm_thick_by_direct_absorption_percent": 0.0}, "measured": ["Measured: refractive index 1.588 (at 589 nm, greatest principal value).", "Measured: refractive index 1.434 (at 589 nm, least principal value).", "Measured: refractive index 1.57 (monoclinic, HBO2-II, at 589 nm, middle principal value)."], "ground_state": {"method": "r²SCAN+rVV10", "program": "dft", "energy_above_hull_meV_per_atom": 0, "magnetic_order": "none"}, "notes_on_the_results": {"notes": ["Every transition is moved up by 1.34 eV, which makes the least direct gap 8.55 eV, as in HSE06. The band gap in HSE06 is 8.53 eV, and without phonons nothing is absorbed between the two.", "The transition across r²SCAN+rVV10's least direct gap, at Γ, is weak: its Kane energy 2|p|²/m is 0.25 eV, as a mean over polarisations. That is summed over the 2 transitions within about 0.03 eV of the lowest. The first transition at that point whose mean Kane energy is 1 eV or more lies 0.60 eV higher.", "Direct absorption that is under 1 per μm, but can still matter in a thick piece, begins at the least direct gap of 8.55 eV.", "Some polarisation reaches 1 per μm at 8.76 eV, and at 9.19 eV all of them do, a spread of 0.42 eV. The first polarisation lies along b and the last at 35° from c, 90° apart.", "Up to 16 eV, the mean ε₂, smoothed, has peaks of 2.9 at 10.3 eV and 2.0 at 11.4 eV.", "The remaining notes are on the crystal's structure and ground state.", "Its volume ends 5% smaller than in the measured structure from which it began. The calculation leaves out thermal and zero-point expansion."]}, "run_times": {"this_property": ["HSE06 single point with band energies (48 atoms, 16 k-points, bands at 5 k-points): 41 s on 16 vCPUs (AMD EPYC).", "r²SCAN+rVV10 single point with independent-particle optics, 2 runs (48 atoms, 48 k-points): 39 s (1 k-point for the optics, 84 empty bands) and 7.2 min (118 empty bands) on 16 vCPUs.", "Together these used 2.3 vCPU-hours."]}}